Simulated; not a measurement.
{"reaction": "Zn(CH2Ph)Cl → ZnCl + CH2Ph", "what": "Loss of CH2Ph from (benzyl)chlorozinc as a radical, in the gas", "ligands": {"CH2Ph": "benzyl"}, "about": "Each species is calculated as one uncharged molecule in vacuum, in its lowest form found, whatever its form in a real solid, liquid or vapour. Molecules are chosen to fill series, and some have never been made.", "series": ["Loss of X from ZnClX as a radical, in the gas"], "method": {"program": "The DFT code, in Gaussian basis sets, with all electrons and scalar relativity (X2C).", "structures": "Shapes, conformers and spins were searched with the learned potential OrbMol-v2. The lowest few of each spin were then relaxed in PBE0-D3(BJ), which also gave the harmonic vibrations. That used x2c-TZVPPall on C and H, and the energies' basis on other atoms.", "energies": "Single points on those structures, each with a search for lower electronic states, in x2c-TZVPPall (quadruple zeta from K on) with added diffuse functions, and with no counterpoise correction. Open shells are unrestricted, and so is a singlet where that lowers it. Each species has the spin that is lowest in ωB97M-V, which is the main method. ωB97M(2) is a double hybrid.", "CCSD(T)": "On restricted Hartree–Fock orbitals, in x2c-TZVPPall, plus MP2's change on going to x2c-QZVPPall with added diffuse functions. Hf to Hg instead have cc-pwCVTZ-PP and cc-pwCVQZ-PP, with core potentials. The valence is correlated, with any shells just under it, and the rest is frozen. It isn't extrapolated to a complete basis.", "thermal_terms": "An ideal gas at 1 bar, of rigid rotors with PBE0-D3(BJ)'s unscaled harmonic vibrations. The entropy of modes under about 100 cm⁻¹ is damped by Grimme's formula. Only one conformer counts, so entropies and free energies of floppy molecules are rough. All the methods share these terms, and the spin–orbit shift.", "charges_and_bond_orders": "Intrinsic charges and spin populations come from the DFT code's own form of intrinsic atomic orbitals, and bond orders are Wiberg–Mayer indices in similar orbitals.", "spin_orbit_coupling": "Only degenerate radicals' first-order lowering is counted, from their PBE0 orbitals, or for a free atom from the DFT code's built-in PBE atom."}, "check_against_measurements": "Bonds like this one missed the check: ωB97M-V puts the first bonds of ZnEt2, CdMe2 and HgMe2 15 to 26% over their measured values, and CCSD(T) is high too. On 36 measured main-group bond enthalpies (nearly all to H, halogens or alkyls, and none of them to Ga or In), ωB97M-V is off by a mean of 10 kJ/mol (3.1%), and passes the marks that were set beforehand.", "check_of_the_search": "Of 139 random reactions that were searched again, with 2.5 times the effort and other random starts, 0 of 263 species and 2 of 32 saddles came out over 4 kJ/mol lower. The largest fall in a barrier was 41 kJ/mol (13%). The reaction enthalpies moved by a mean of 0.1 kJ/mol (0.04%). That leaves out 1 whose repeat hadn't ended.", "products_less_reactants": {"enthalpy_at_298_K_kJ_per_mol": {"ωB97M-V": 255.5, "PBE0-D3(BJ)": 242.6, "r²SCAN-D4": 233.0, "ωB97M(2)": 262.8, "CCSD(T)": 274.1}, "agreement": "The 5 values agree on its sign. They span 41 kJ/mol, or 16% of ωB97M-V's.", "its_parts_kJ_per_mol": {"ωB97M-V electronic energy": 264.3, "spin–orbit shift": 0.0, "PBE0-D3(BJ) zero-point energy": -9.5, "heating to 298 K": 0.8}, "PBE0-D3(BJ)_entropy_at_298_K_J_per_mol_K": 158, "ωB97M-V_Gibbs_energy_at_1_bar_kJ_per_mol": {"298 K": 208, "500 K": 174, "700 K": 139}, "D3(BJ)_dispersion's_part_of_PBE0's_value_kJ_per_mol": 8.3}, "the_broken_bond_in_PBE0-D3(BJ)": {"ligand": "CH2Ph", "distances_Å": {"Zn–C": 1.93}, "bond_order": 0.61, "relaxed_force_constant_N_per_m": 220, "ligand's_intrinsic_charge_e": -0.51, "ligand's_Bader_charge_e": -0.33, "electronic_energy_to_part_the_unrelaxed_fragments_kJ_per_mol": 303, "their_relaxation_afterwards_kJ_per_mol": {"the rest": -2, "the ligand": -50}}, "ceilings_on_the_rate": {"method": "A rough ceiling, as no path was searched: the equilibrium constant, times the rate at which the two products would rejoin if every collision of hard spheres 5 Å across did so, and at most kT/h. A barrier to rejoining, a change of spin or the need to line up makes the real rate lower, perhaps by powers of ten. It's the forward rate alone, in the high-pressure limit, so a small molecule at a reactor's pressure can be far slower, and a surface far faster. The rates aren't checked against measurements, and an error of 10 kJ/mol changes one 8-fold at 300 °C. The methods share their entropies, whose error can be tenfold too, and isn't in the spread.", "200 °C": {"log10_of_the_rate_per_s": {"ωB97M-V": -10.0, "PBE0-D3(BJ)": -8.5, "r²SCAN-D4": -7.5, "ωB97M(2)": -10.8, "CCSD(T)": -12.0}, "spread_across_methods_in_powers_of_ten": 4.5, "in_ωB97M-V": {"set_by": "the products' parting", "ΔH_kJ_per_mol": 255, "log10_of_the_prefactor_of_exp(−ΔH/RT)_per_s": 18.2}}, "300 °C": {"log10_of_the_rate_per_s": {"ωB97M-V": -5.0, "PBE0-D3(BJ)": -3.8, "r²SCAN-D4": -2.9, "ωB97M(2)": -5.7, "CCSD(T)": -6.7}, "spread_across_methods_in_powers_of_ten": 3.7, "in_ωB97M-V": {"set_by": "the products' parting", "ΔH_kJ_per_mol": 254, "log10_of_the_prefactor_of_exp(−ΔH/RT)_per_s": 18.2}}, "400 °C": {"log10_of_the_rate_per_s": {"ωB97M-V": -1.5, "PBE0-D3(BJ)": -0.5, "r²SCAN-D4": 0.3, "ωB97M(2)": -2.1, "CCSD(T)": -2.9}, "spread_across_methods_in_powers_of_ten": 3.2, "in_ωB97M-V": {"set_by": "the products' parting", "ΔH_kJ_per_mol": 253, "log10_of_the_prefactor_of_exp(−ΔH/RT)_per_s": 18.2}}}, "species": [{"species": "Zn(CH2Ph)Cl", "name": "(benzyl)chlorozinc", "formula": "C7H7ClZn", "spin": "singlet", "starts_relaxed": {"by the learned potential": 32, "by DFT, until clearly higher": 1}, "in_PBE0-D3(BJ)": {"bonds_to_the_centre": [{"ligand": "CH2Ph", "count": 1, "distances_Å": {"Zn–C": 1.93}, "bond_order": 0.61, "relaxed_force_constant_N_per_m": 220, "ligand's_intrinsic_charge_e": -0.51}, {"ligand": "Cl", "count": 1, "distances_Å": {"Zn–Cl": 2.09}, "bond_order": 0.43, "relaxed_force_constant_N_per_m": 243, "ligand's_intrinsic_charge_e": -0.72}], "angles_degrees": {"C–Zn–Cl": [179]}, "centre's_charge_e": {"intrinsic": 1.23, "Bader": 0.93}, "dipole_moment_D": 2.36, "highest_filled_level_eV": -6.72, "orbital_gap_eV": 5.77, "zero_point_energy_kJ_per_mol": 313.9, "entropy_at_298_K_J_per_mol_K": 400, "strongest_harmonic_infrared_bands_[cm⁻¹,km/mol]": [[399, 38], [486, 39], [720, 37], [779, 32], [1536, 30]], "atoms_Å": "Zn 0.000 0.000 0.000; C -2.967 -1.742 -1.088; C -3.407 -2.722 -1.963; C -2.863 -3.997 -1.919; C -1.877 -4.280 -0.986; C -1.438 -3.299 -0.112; C -1.975 -2.012 -0.146; C -1.487 -0.950 0.783; H -3.403 -0.750 -1.131; H -4.182 -2.487 -2.684; H -3.207 -4.763 -2.602; H -1.446 -5.273 -0.936; H -0.668 -3.534 0.615; H -2.269 -0.222 1.003; H -1.150 -1.373 1.732; Cl 1.607 1.003 -0.884"}}, {"species": "ZnCl", "name": "zinc monochloride", "formula": "ClZn", "spin": "doublet", "⟨S²⟩_in_ωB97M-V": 0.753, "starts_relaxed": {"by the learned potential": 8, "by DFT, until clearly higher": 1}, "in_PBE0-D3(BJ)": {"bonds_to_the_centre": [{"ligand": "Cl", "count": 1, "distances_Å": {"Zn–Cl": 2.141}, "bond_order": 0.5, "relaxed_force_constant_N_per_m": 191, "ligand's_intrinsic_charge_e": -0.76}], "centre's_charge_e": {"intrinsic": 0.76, "Bader": 0.58}, "centre's_intrinsic_spin_population": 0.76, "dipole_moment_D": 2.68, "highest_filled_level_eV": -6.67, "orbital_gap_eV": 3.07, "zero_point_energy_kJ_per_mol": 2.2, "entropy_at_298_K_J_per_mol_K": 244, "strongest_harmonic_infrared_bands_[cm⁻¹,km/mol]": [[376, 42]], "atoms_Å": "Zn 0.000 0.000 0.000; Cl 0.016 0.738 2.009"}}, {"species": "CH2Ph", "name": "benzyl radical", "formula": "C7H7", "smiles": "[CH2]c1ccccc1", "spin": "doublet", "⟨S²⟩_in_ωB97M-V": 0.791}], "run_times": ["search over shapes, conformers and spins, with the learned potential OrbMol-v2, 3 runs (2 to 16 atoms): 15 to 51 s each on 4 vCPUs (AMD EPYC).", "PBE0-D3(BJ) relaxations and vibrations, in the DFT code (16 atoms): 209 s on 8 vCPUs (AMD EPYC).", "single points in four functionals, with PBE0's charges and bond orders, in the DFT code (16 atoms): 155 s on 8 vCPUs (Intel Xeon).", "PBE0-D3(BJ) relaxations and vibrations, in the DFT code, 2 runs (2 to 14 atoms): 14 to 91 s each on 4 vCPUs (AMD EPYC).", "single points in four functionals, with PBE0's charges and bond orders, in the DFT code, 2 runs (2 to 14 atoms): 10 to 86 s each on 4 vCPUs (AMD EPYC).", "CCSD(T) in a triple-zeta basis, and MP2 in a quadruple-zeta one, in the DFT code, 2 runs (14 to 16 atoms): 287 to 573 s each on 16 vCPUs (AMD EPYC).", "CCSD(T) in a triple-zeta basis, and MP2 in a quadruple-zeta one, in the DFT code (2 atoms): 9 s on 4 vCPUs (AMD EPYC).", "PBE0-D3(BJ) single points of the two unrelaxed fragments, in the DFT code (2 atoms): 6 s on 4 vCPUs (AMD EPYC)."]}